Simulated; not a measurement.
{"formula": "CaGeO3", "space_group": "I4_1/a", "property": "point defect", "of": {"defect": "interstitial Ge"}, "method": {"name": "r²SCAN supercell at one k-point, searched from several starting structures in PBEsol, relaxed in VASP, given its energies by single points in our DFT code, corrected for its size, and set against HSE06's band edges", "program": "VASP 6.6.1 for the supercells' structures, with our DFT code for their energies, our DFT code for the band edges and the permittivity, and pydefect 0.10.1 for the correction", "known_error": "This sort of defect wasn't checked systematically, but donors' levels deeper than 0.1 eV were 0.4 eV from measured ones on average, and anion vacancies' 0.6 eV; formation energies were 0.5 eV off for Schottky and Frenkel pairs, nearly all in halides, and a like calculation of neutral oxygen vacancies was 0.8 eV off. All those tests but the oxygen vacancies' had VASP's energies for the supercells, and not our DFT code's. The cells weren't relaxed again in our DFT code, which would usually change the energies only slightly. A capture's relaxation and emission peak are more sensitive to that."}, "notes": ["Charges from +4 to 0 were calculated, in a supercell of 80 atoms whose images lie 10.8 Å apart. There, at one mean-value k-point, away from Γ, VASP relaxed 19 defect structures with PBEsol, and then, with r²SCAN, the best at each charge that the defect held. A relaxation stops, often at its first step in the second functional, once it is predicted to gain under 4 meV more in the first or 8 meV in the second, and that gain is counted. One that runs out of steps may have up to 50 meV left. The size correction (after Kumagai and Oba) uses a static permittivity of 10.0 to 10.4 by axis.", "The remaining notes are on the crystal's structure and ground state.", "The measured crystal that matches it was made under high pressure, and may be only metastable at normal pressure.", "The gap in r²SCAN is typically 20 to 30% too narrow, by our tests."], "caution": "Some of these results are doubtful; see the notes after them.", "values": {"host_band_gap_eV": 4.58, "stable_charges": null, "transition_levels": [{"charges": "+4/+2", "above_valence_band_eV": 2.39, "below_conduction_band_eV": 2.18}, {"charges": "+2/0", "above_valence_band_eV": null, "below_conduction_band_eV": null}], "formation_energy_with_fermi_level_at_valence_band_top_eV": {"+4": -6.37, "+3": -3.57, "+2": -1.59, "+1": null, "0": 5.99}, "formation_energy_with_fermi_level_in_mid_gap_eV": 2.78, "growth_for_these_energies": {"favours_the_defect": "most", "chemical_potentials_from_elements_at_0_K_eV": {"Ge": 0.0}, "in_equilibrium_with": ["elemental Ge"]}, "opposite_growth": {"chemical_potentials_from_elements_at_0_K_eV": {"Ge": -3.53}, "in_equilibrium_with": ["O₂ gas at 1000 K and 1 bar", "solid Ca₂GeO₄ from the Materials Project"], "adds_to_formation_energy_eV": 3.53}, "capture_of_a_carrier": {"charge_before": 3, "captures": "electron", "zero_phonon_line_eV": 2.6, "relaxation_energy_eV": 1.32, "mean_phonon_energy_meV": 48, "huang_rhys_factor": 27.5, "classical_barrier_to_nonradiative_capture_eV": 0.31, "emission_peak_if_radiative_eV": 1.27, "emission_width_at_300_K_eV": 0.69}}, "structure": {"origin_choice": 2, "cell": {"a": 12.519, "c": 12.363}, "sites": [["Ca", "8c", 0, 0, 0], ["Ca", "8e", 0, 0.25, 0.373], ["Ca", "16f", 0.1244, 0.0034, 0.2473], ["Ge", "4a", 0, 0.25, 0.125], ["Ge", "4b", 0, 0.25, 0.625], ["Ge", "8d", 0, 0, 0.5], ["Ge", "16f", 0.1266, 0.0148, 0.7429], ["O", "16f", 0.0305, 0.0666, 0.8292], ["O", "16f", 0.0406, 0.1468, 0.5346], ["O", "16f", 0.0423, 0.4569, 0.3606], ["O", "16f", 0.0677, 0.3332, 0.0331], ["O", "16f", 0.1391, 0.4739, 0.5563], ["O", "16f", 0.1717, 0.0384, 0.0503]], "relaxed_in": "r²SCAN", "starting_structure": "a measured one from the Crystallography Open Database"}, "ground_state": {"method": "r²SCAN", "program": "our DFT code", "energy_above_hull_meV_per_atom": 0, "magnetic_order": "none"}, "notes_on_the_results": {"notes": ["Aligned by the mean electrostatic potential, HSE06's valence-band top lies 0.81 eV below r²SCAN's, and its conduction-band bottom 0.34 eV above r²SCAN's, whose gap is 3.42 eV with the supercell's settings. Unless it is said below, a deep level stays put while those edges move, so its depth changes by that edge's shift.", "The formation energies and levels are from single points in our DFT code with r²SCAN, at the same k-point, on the structures that VASP relaxed: the perfect cell's and the defect's at charges of +4, +3, +2, +1 and 0. The elements' energies are our DFT code's too, as the chemical potentials are. The structures, the spins, the orbitals that decide which states count and the relaxation that follows a capture are VASP's. So are r²SCAN's own gap and band edges above.", "The level (+4/+2) takes more than one electron at once (negative U), and there the charge +3 lies 0.41 eV higher.", "At a charge of +2, it has 3 O at 1.76 to 2.13 Å, and one Ge atom has moved 1.4 Å away from it. At a charge of +4, it has 4 O at 1.70 to 1.86 Å, and one Ge atom has moved 1.3 Å away from it. At a charge of 0, it has 2 O at 1.80 to 1.86 Å, and one Ge atom has moved 1.0 Å away from it.", "At a charge of +3 the defect can capture an electron from the conduction-band bottom, which frees 2.60 eV. The atoms then move, by 2.9 amu^½ Å in mass-weighted distance, and give 1.32 eV to phonons, so the emission peaks at 1.27 eV. Of that relaxation, 0.39 eV is the correction for the cell's size, mostly for the ions' polarisation beyond it. The motion and its forces are only those within the cell. By the forces that set off that motion, the phonons' mean energy is 48 meV, and so the Huang–Rhys factor is 27. That makes the band 0.59 eV wide at half its height in the cold, and 0.69 eV at 300 K. The two states' parabolas cross 0.31 eV up, which is the classical barrier to capture without light. Any error in HSE06's gap passes into these energies. This capture is at the level (+3/+2), 1.98 eV above the valence-band top and 2.60 eV below the conduction-band bottom. That isn't among the levels above, since the state at a charge of +3 misses being stable by 0.41 eV where it comes nearest. In that state, with one unpaired electron and 71% of the atoms' spin on one Ge and two O, it has 4 O at 1.73 to 2.04 Å, and one Ge atom has moved 1.3 Å away from it. Stiff modes rule the phonons' mean energy, so the Huang–Rhys factor is a lower bound. In our tests in GaN, this method's emission peaks were 0.15 to 0.9 eV too low.", "No run was made at a negative charge, since the search stops where PBEsol shows no level of the defect's own for more electrons, so such a state isn't ruled out.", "O₂ is taken as no richer than at 1000 K and 1 bar, and all else is at 0 K. With the Fermi level near enough to the valence-band top its energy is below zero, so it would form until it had pushed the Fermi level back.", "The size correction reaches 3.5 eV, so the energy at a charge of +4 and +3 is less sure. Each charge's spin was chosen at a k-point that splits degenerate levels, and in PBEsol unless another came close there, so a higher one may be the true one. Only its likeliest places were calculated, so a lower one may have been missed. Only the nearest neighbours are listed, so longer bonds may be left out. HSE06 often makes so wide a gap too narrow, by a few tenths of an eV or, in the widest, by over 2 eV, so levels may lie further from one edge or both than is given, and one just inside the true gap may be missed. The edges' error also passes into the formation energies of charged states, and of those with a shallow or localised carrier.", "At some charges this defect may be lower with a carrier that traps itself beside it, since such a trap wasn't sought at every charge. So the values that this is likeliest to change aren't given, and the others are for the structures that were found."]}, "run_times": {"this_property": ["Our DFT code, r²SCAN single point (80 atoms, 16 k-points): 16 s on 16 vCPUs (AMD EPYC).", "Our DFT code, HSE06 single point (80 atoms, 4 k-points): 3.2 min on 32 vCPUs (AMD EPYC).", "Our DFT code, r²SCAN single point with band energies (80 atoms, 3×3×3 k-mesh, bands at 4 k-points): 24 s on 16 vCPUs (AMD EPYC).", "Our DFT code, r²SCAN DFPT Γ-point phonons, permittivity and Born charges with their ground state (80 atoms, 16 k-points, further k-points of its own for the field's response): 5.7 min on 16 vCPUs (AMD EPYC).", "pydefect, finite-size charge corrections, 20 runs: 2 s each on 4 vCPUs, summing to 40 s.", "Our DFT code, r²SCAN single point, 6 runs (1 k-point): from 21 s (80 atoms) to 2.1 min (81 atoms, spin-polarised, charged cell) on 4 vCPUs (Intel Xeon), summing to 5.2 min.", "Its runs, timed or not, include those on the perfect crystal, and any on an element, but not those behind its hull of competing phases."]}}